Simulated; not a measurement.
{"formula": "RhAl5", "space_group": "I4/mcm", "property": "optical response and colour of a metal", "method": {"name": "r²SCAN", "program": "dft", "known_error": "In our tests on 21 metals, its reflectance near 633 nm missed the measured one by 4 percentage points in the median, but by 19 to 28 in copper, TiN and AuAl₂, and in an earlier test by 38 in VN."}, "notes": ["The spectrum is that of independent particles, without local fields or spin–orbit coupling. The free electrons' damping isn't calculated, but taken as 0.1 eV. The transitions between bands are smeared by 0.1 eV, and their lifetimes, which would smooth peaks and dips, are left out.", "A reflectance is a flat surface's at normal incidence, and the colour is that of its mirror reflection in daylight. They and ε are means over polarisations. The film is free-standing and has that mean ε, and the sunlight is AM1.5G. The sphere is far smaller than the wavelength, and a value for a range is a mean over photon energy.", "The lowest plasmon is taken as the first energy at which ε₁ rises through zero with an ε₂ under 2, or under 5 if that zero is sharp. The strongest peak of energy loss can lie far higher. Over 8 eV ε₁ often grazes zero, so the plasmon can be many eV wide, and another zero could have counted. Its energy hasn't been tested against measurement."], "structure": {"cell": {"a": 6.389, "c": 9.664}, "sites": [["Rh", "4a", 0, 0, 0.25], ["Al", "4c", 0, 0, 0], ["Al", "16l", 0.1534, 0.6534, 0.1444]], "relaxed_in": "r²SCAN", "starting_structure": "a calculated one, made by putting other elements into a structure from the Materials Project or the Crystallography Open Database and relaxing it with the learned potential PET-OMat"}, "values": {"unscreened_plasma_energy_of_free_electrons_eV": 3.09, "least_unscreened_plasma_energy_over_polarisations_eV": 2.9, "polarisation_of_plasmon_and_onset": "none, as they are those of the mean ε", "lowest_plasmon_eV": 17.51, "interband_onset_eV": null, "reflectance_percent": {"450 nm": 55, "550 nm": 58, "633 nm": 56, "650 nm": 56}, "permittivity_at_633_nm": {"ε1": 6.9, "ε2": 29}, "interband_ε2": {"0.5 eV": 31, "0.75 eV": 32, "1 eV": 36, "1.25 eV": 33, "1.5 eV": 30, "2 eV": 29, "3 eV": 22, "5 eV": 8.2}, "colour_CIELAB": {"L*": 80, "a*": -1, "b*": 2, "C*": 2}, "sunlight_absorbed_by_an_opaque_piece_percent": 43, "daylight_through_a_10_nm_film_percent": 16, "width_of_hyperbolic_range_eV": 0.0, "absorption_of_a_small_sphere_in_water_um2_per_um3": {"400 to 700 nm": 9.8, "700 to 1350 nm": 3.6}, "mean_interband_ε2_from_800_to_2500_nm": 33}, "ground_state": {"method": "r²SCAN", "program": "dft", "energy_above_hull_meV_per_atom": 13, "magnetic_order": "none"}, "notes_on_the_results": {"notes": ["The free electrons' plasma energy is 3.09 eV (3.2 across c and 2.9 along c). The mean ε₁ first rises through zero at 0.42 eV, but with an ε₂ of 37 that is too damped to count as a plasmon. The lowest zero that is sharp, or has little loss, is the plasmon at 17.51 eV.", "Up to 8 eV, the mean ε₂ of the transitions between bands has a local peak of 37 at 1.1 eV. It is already over 1 at 0.3 eV, the lowest energy that is looked at, so no onset is given. A clear window, in which it stays under 1 just above the plasmon, is looked for only where the plasmon lies under 5 eV.", "At 633 nm, by axis, ε is 10 + 24i across c and 0.52 + 40i along c. Depending on the polarisation, it reflects 52% across c and 64% along c, a contrast of 12 points.", "The absorption of a small sphere of it in water has no strong, clear peak between 0.5 and 5 eV, but rises to 55 μm² per μm³ by 5 eV. The sphere's plasmon needs ε₁ near −3.5 and a small ε₂.", "From 1.98 eV to 3.11 eV, ε₁ is negative for one polarisation and positive for another, and that is the widest of several such stretches. But to count as hyperbolic it has to be larger in size than ε₂ in both, and no such range is 0.05 eV wide. Within that stretch it comes nearest at 2.25 eV, where ε is 6.7 + 25i across c and −8.0 + 30i along c."]}, "run_times": {"this_property": ["r²SCAN single point with independent-particle optics (12 atoms, 7×7×7 k-mesh, 69 empty bands): 12 min on 4 vCPUs (Intel Xeon)."]}}